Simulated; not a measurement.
{"fragment": "Mo(N(CH3)2)4", "formula": "MoC8H24N4", "covered_by": "O*, 22 in the cell, or 13.2 a nm²", "face": "Mo(321)", "about": "Part of a network of reactions for the thermal atomic layer deposition of Mo on itself. The slab was cut from the crystal at rev-vdW-DF2's lattice (a = 3.149 Å), and is 8.2 Å thick, with its lowest 45% of atoms held. It has narrow (110) terraces, between close-packed steps. In rev-vdW-DF2's tests of this slab with Cl, CO and an adatom, a finer k-mesh than the energies' moved an energy of adsorption by up to 0.02 eV (0.9%), a wider cell (where the site was the same) by 0.010 eV (0.5%), and more held layers by 0.007 eV (0.4%), where the percentages are of those energies' mean size.", "method": "Plane-wave PAW DFT in our DFT code. rev-vdW-DF2 made the structures and vibrations, from starts that learned potentials proposed, and r²SCAN+rVV10, optB88-vdW and RPBE are single points on those structures. optB88-vdW is close kin to rev-vdW-DF2, so their agreement shows little. RPBE has no dispersion, so it binds large fragments too weakly, to the slab and to each other. A star marks what is adsorbed. Energies are electronic, with no zero-point energy unless they say so. PET-MAD ran with D3 dispersion. The slab is Mo99, with its lowest 45 atoms held, in a cell of 1.67 nm² by 27.5 Å, with a dipole correction. Its k-mesh is 2×2 shifted for structures and 2×2 shifted for energies, which are extrapolated from a Gaussian smearing of 0.2 eV. Each energy had a search for lower electronic states. rev-vdW-DF2's also tested for a magnet, and the other methods have spin only where it found one. In a bond or a structure the slab's atoms are marked (s) and the layer's (l), and z is from the slab's highest atom under the layer alone. Atoms count as bonded within 1.22 times the sum of their covalent radii plus 0.1 Å, and hollows of different stacking aren't told apart. Wavenumbers are with the slab held still, so by the reduced mass the stretch of a bond to one of its atoms is too low, by up to about half where that atom is much the lighter. The layer is held still too, so the stretch of a heavy atom's bond to one of its light atoms can be several times too low. The layer's copies are spectators, and whatever the equation names is added to them. Every structure has that same count, which stay whole on the slab but are arranged anew, and its energy is taken against the layer alone, as its own search arranged it, which needn't be the lowest way. What is added can squeeze the spectators into the rest of a small cell, which can cost more than on a wide face at this coverage. Only a metal atom that is added, bare or in a complex, may bond to spectators, and not if one of its ligands is their like. Any other bond to one counts as another species, and so as another step. Whether such a layer would form, or last at a process's temperature, isn't tested here.", "the_layer_alone_in_rev-vdW-DF2": {"copies_by_their_bonds": {"O to 3 Mo": 9, "O to 4 Mo": 7, "O to 2 Mo": 6}}, "known_errors": ["Against 9 binding energies of H, O and small molecules on Ru, Rh and Ir, derived from measurements, the mean absolute error was 0.33 eV (29% of the mean size) in rev-vdW-DF2, 0.49 (43%) in r²SCAN+rVV10, 0.33 (29%) in optB88-vdW and 0.29 (25%) in RPBE. In rev-vdW-DF2, all of them were too strong. RPBE's error is mostly that of NH₃ and two alkanes, which it binds too weakly or not at all. In rev-vdW-DF2, 7 differences between them of over 0.2 eV (0.61 on average) were 25% off, and 100% had the right sign. So rev-vdW-DF2 missed our pass mark (0.2 eV and 25%, with differences under 50% off and 85% right in sign). Trends between faces are barely tested. No measured case had a halogen, a precursor or a large ligand, or was on Mo or a compound.", "In all 26 whole reactions that were checked against tabulated enthalpies (of metal halides, carbonyls and RuO₄), all four methods put the way from the gaseous precursor to the film too far uphill, by a mean 1.6 to 1.9 eV a molecule (47% to 57% of the mean size). Their spread doesn't show this error, and how it's shared among the steps is unknown.", "That check is of clean faces. Among spectators only two values were checked, water's binding among O on Ru and CO's barrier to burning among O on Rh (with 0.44 of a layer, against the measured 0.5), and the mean absolute error was 0.18 eV (20% of the mean size) in rev-vdW-DF2, 0.33 (37%) in r²SCAN+rVV10, 0.18 (21%) in optB88-vdW and 0.27 (30%) in RPBE. These are too few for a pass.", "A lower arrangement may exist. A fragment that is no step's reactant has seldom had such a start.", "Of 161 random states and tops on covered faces, a search twice as long from another seed found one lower by over 0.1 eV for 29 (18%), by 1.12 eV at most, and only a higher one for 25. It found one for 1 of the 2 that had none.", "In 14 random cases with no spin in the narrower cells, VASP's r²SCAN+rVV10 gave the saddles' heights over their two ends within 0.008 eV of this program's on average (1.0% of their mean size), and 0.04 eV at worst."], "search": "The learned potential PET-MAD relaxed 112 starts, and then 96 changes to the lowest. The starts brought the free molecule down onto the layer or into a hole in it, or took its poses from the clean face, so a lower form may lie behind a barrier. One more had DFT's state on the clean face, held while the spectators settled. Some were set aside, as it broke up (7 starts); two spectators came within bonding distance (3 starts). Another learned potential relaxed the lowest again. DFT relaxed 5 of the proposed structures.", "reaction": "Mo(N(CH3)2)4(g) → Mo(N(CH3)2)4*", "its_energy_eV": {"covered": {"rev-vdW-DF2": -4.32, "r²SCAN+rVV10": -4.93, "optB88-vdW": -4.56, "RPBE": -0.29, "range": "4.64 eV, 132% of their mean size (0.61 eV without RPBE)", "signs": "agree"}, "clean": {"rev-vdW-DF2": -4.31, "r²SCAN+rVV10": -4.8, "optB88-vdW": -4.26, "RPBE": -0.95}}, "rise_from_the_clean_face_eV": {"rev-vdW-DF2": -0.01, "r²SCAN+rVV10": -0.13, "optB88-vdW": -0.3, "RPBE": 0.66, "range": "0.96 eV, 349% of their mean size (0.29 eV without RPBE)", "signs": "differ, but only by RPBE's"}, "entrance": "PET-MAD pressed the molecule through the layer onto the slab and lifted it off in several ways, and DFT relaxed only the highest point of the lowest one or two, with the height of its centre held and springs that keep its bonds from stretching far, which can raise it. A point whose layer then moved by over 0.8 Å is passed over, so the easiest way in may be lower. It lay 3.7 Å from the slab, and at -2.40 eV against the free molecule in rev-vdW-DF2. So no clear barrier over the gas was seen, but the potential may hide one further in.", "in_rev-vdW-DF2": {"bonded": "Mo to 3 Mo; N to 1 Mo (×3); Mo to a spectator's O", "bonded_on_the_clean_face": "Mo to 4 Mo; N to 1 Mo (×3); C to 1 Mo (×2)", "bonds_to_the_slab_Å": {"Mo1–Mo(s)": [2.63, 2.8, 3.15], "N6–Mo(s)": [2.4], "N15–Mo(s)": [2.15], "N33–Mo(s)": [2.24]}, "own_bonds_Å": {"Mo1–N6": 2.08, "C2–N6": 1.49, "N6–C7": 1.48, "Mo1–N15": 2.17, "C11–N15": 1.48, "N15–C16": 1.48, "Mo1–N24": 1.99, "C20–N24": 1.47, "N24–C25": 1.45, "Mo1–N33": 2.21, "C29–N33": 1.48, "N33–C34": 1.49}, "bader_charge_e": 0.42, "bader_charges_e": {"Mo1": 1.59, "C2": 0.27, "N6": -1.05, "C7": 0.27, "C11": 0.28, "N15": -1.06, "C16": 0.3, "C20": 0.3, "N24": -1.02, "C25": 0.34, "C29": 0.29, "N33": -1.06, "C34": 0.27}, "work_function_eV": {"the_layer_alone": 6.22, "with_it": 4.24}, "wavenumbers_cm-1": "57 76 88 106 112 135 144 153 166 175 177 185 192 206 221 228 240 257 264 266 270 278 287 293 317 327 338 343 359 374 387 410 427 452 492 500 524 537 560 871 875 881 909 976 990 991 1015 1045 1047 1055 1067 1082 1087 1091 1096 1106 1110 1117 1125 1179 1183 1190 1215 1369 1377 1379 1385 1399 1401 1405 1408 1414 1417 1421 1422 1425 1427 1435 1438 1442 1447 1454 1456 1459 1464 1468 1475 2885 2893 2905 2917 2920 2931 2936 2941 2948 2964 2967 2969 2986 2994 3000 3038 3046 3048 3062 3082 3097 3098 3100 3135", "to_the_nearest_spectators_Å": ["Mo1–O(l) 2.16", "H10–O(l) 2.09", "H35–O(l) 2.21"], "structure_Å": "Mo1 0.00 0.00 1.93; C2 1.67 -2.51 2.12; H3 1.81 -3.54 1.79; H4 2.51 -1.91 1.76; H5 1.67 -2.54 3.22; N6 0.36 -2.03 1.61; C7 -0.65 -2.96 2.15; H8 -0.41 -3.99 1.83; H9 -0.64 -2.94 3.25; H10 -1.66 -2.73 1.79; C11 -3.04 -0.26 2.57; H12 -3.06 -0.12 3.66; H13 -4.05 -0.05 2.19; H14 -2.81 -1.31 2.37; N15 -2.07 0.64 1.90; C16 -2.51 2.04 2.15; H17 -3.57 2.14 1.85; H18 -1.93 2.75 1.56; H19 -2.43 2.31 3.21; C20 0.89 -0.53 4.62; H21 0.57 -1.44 5.16; H22 1.30 0.17 5.37; H23 1.72 -0.80 3.95; N24 -0.24 0.07 3.91; C25 -1.10 0.68 4.91; H26 -0.52 1.41 5.51; H27 -1.48 -0.08 5.61; H28 -1.95 1.20 4.47; C29 0.61 3.13 2.43; H30 -0.20 3.51 1.81; H31 1.40 3.89 2.45; H32 0.25 2.97 3.47; N33 1.17 1.87 1.89; C34 2.39 1.57 2.69; H35 3.14 2.36 2.56; H36 2.11 1.54 3.75; H37 2.84 0.62 2.39; Mo(s) 0.60 -1.57 -0.73; Mo(s) -1.58 0.27 -0.15; Mo(s) 0.79 1.51 -0.29; O(l) 1.61 -0.20 0.50; O(l) -3.03 -3.00 0.24; O(l) 4.10 3.73 1.11"}, "doubts": ["Some of these results are doubtful; see the notes after them."], "notes_on_the_results": {"doubts": ["In rev-vdW-DF2 1 of 4 starts of Mo(N(CH3)2)4* on the clean face didn't stay as they were. The lowest of those became Mo(N(CH3)2)2* + 2 N(CH3)2*, 1.67 eV below the given state, which may be short-lived."]}, "run_times": ["a search for a fragment's layers with the learned potential PET-MAD (139 atoms): 3,742 s on 16 vCPUs (AMD EPYC).", "anneals by molecular dynamics, and relaxations with a learned potential, and not DFT (121 atoms): 157 s on one shared H100.", "relaxations with a learned potential, and not DFT, 2 runs (121 to 158 atoms): 2 to 3 s each on one shared H100.", "rev-vdW-DF2 relaxation of a slab in our DFT code, 9 runs (121 to 158 atoms): 163 to 1,365 s each on 16 vCPUs (AMD EPYC, Intel Xeon).", "rev-vdW-DF2 single point on a slab in our DFT code, with a search for lower electronic states, 7 runs (121 to 158 atoms): 74 to 1,633 s each on 16 vCPUs (AMD EPYC, Intel Xeon).", "a search for a fragment's poses with the learned potential PET-MAD (136 atoms): 3,778 s on 16 vCPUs (Intel Xeon).", "a search for a fragment's poses among spectators with the learned potential PET-MAD (158 atoms): 3,699 s on 16 vCPUs (AMD EPYC).", "a search for spectators' places around a held fragment with the learned potential PET-MAD (158 atoms): 870 s on 16 vCPUs (Intel Xeon).", "r²SCAN+rVV10 single point on a slab in our DFT code, with a search for lower electronic states, 3 runs (121 to 158 atoms): 249 to 1,072 s each on 16 vCPUs (AMD EPYC, Intel Xeon).", "optB88-vdW single point on a slab in our DFT code, with a search for lower electronic states, 4 runs (121 to 158 atoms): 111 to 3,552 s each on 16 vCPUs (AMD EPYC, Intel Xeon).", "RPBE single point on a slab in our DFT code, with a search for lower electronic states, 4 runs (121 to 158 atoms): 77 to 1,185 s each on 16 vCPUs (AMD EPYC, Intel Xeon).", "rev-vdW-DF2 force constants of an adsorbate by finite differences in our DFT code, 7 runs (158 atoms): 1,468 to 3,691 s each on 16 vCPUs (AMD EPYC, Intel Xeon).", "rev-vdW-DF2 relaxation with a molecule's height held in our DFT code, with the learned potential PET-MAD choosing the steps, 2 runs (158 atoms): 1,959 to 4,401 s each on 16 vCPUs (Intel Xeon).", "a run of our DFT code that needed more memory (158 atoms): 3,729 s on 16 vCPUs (AMD EPYC).", "r²SCAN+rVV10 single point on a slab in our DFT code, with a search for lower electronic states (158 atoms): 4,484 s on 32 vCPUs (AMD EPYC)."]}